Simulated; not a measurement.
{"formula": "Ba6AuN3", "space_group": "P2_1/m", "property": "Bader charges", "method": {"name": "r²SCAN+rVV10, with Bader's analysis of the density", "program": "our DFT code", "known_error": "In our tests on over 100 crystals, our DFT code's and VASP's mean charges of an element differed by 0.01 e in the median, and by about 0.3 e at most, in perchlorates, where our DFT code's match a calculation with all the electrons."}, "notes": ["Sites are numbered by element in the order of the structure's list, and are given only where an element's atoms differ by 0.05 e or more.", "A Bader charge is not an oxidation state: in a salt it's usually smaller, and in an alloy it also counts how the atoms share the space.", "Our own script averages the atoms' charges, and gives any maximum of the density on a bond between two like atoms of a non-metal or metalloid to those atoms.", "Electrons between the atoms, as in an electride, count as an atom's unless the density has a maximum there.", "The values leave out spin–orbit coupling."], "caution": "The crystal's structure or ground state is in some doubt; see the notes after the results.", "values": {"mean_charges_e": {"Ba": 1.09, "Au": -1.16, "N": -1.79}, "charges_of_unlike_sites_e": {"Ba1": 1.21, "Ba2": 0.93, "Ba3": 0.97, "Ba4": 1.2, "Ba5": 0.94, "Ba6": 1.29}, "mean_basin_volumes_Å3": {"Ba": 35.1, "Au": 42.3, "N": 20.5}}, "structure": {"cell": {"a": 11.379, "b": 3.948, "c": 14.644, "beta": 107.24}, "sites": [["Ba", "2e", 0.0128, 0.25, 0.2796], ["Ba", "2e", 0.1449, 0.25, 0.5501], ["Ba", "2e", 0.4717, 0.25, 0.2277], ["Ba", "2e", 0.6327, 0.25, 0.0727], ["Ba", "2e", 0.697, 0.25, 0.6168], ["Ba", "2e", 0.8152, 0.25, 0.8875], ["Au", "2e", 0.1172, 0.25, 0.9128], ["N", "2e", 0.2381, 0.25, 0.2518], ["N", "2e", 0.5381, 0.25, 0.8915], ["N", "2e", 0.9183, 0.25, 0.5805]], "relaxed_in": "r²SCAN+rVV10", "starting_structure": "a calculated one from the Alexandria database"}, "ground_state": {"method": "r²SCAN+rVV10", "program": "our DFT code", "energy_above_hull_meV_per_atom": 39, "magnetic_order": "ferromagnetic", "kind_of_order_is_decided_in_this_method": false}, "notes_on_the_results": {"notes": ["The remaining notes are on the crystal's structure and ground state.", "The magnetic order is undecided, since no order with opposed spins was tried. DFT often gives a metal weak moments that the real one lacks, so this one's may not be real."]}, "run_times": {"this_property": ["Our DFT code, r²SCAN+rVV10 single point with Bader charges (20 atoms, 160 k-points, spin-polarised): 2.4 min on 16 vCPUs (AMD EPYC)."]}}